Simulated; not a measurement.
{"formula": "V2O5", "space_group": "Pnma", "property": "point defect", "of": {"defect": "Ce on V's site", "site": ["V", "4c", 0.0703, 0.25, 0.1064]}, "method": {"name": "r²SCAN+rVV10 supercell at one k-point, searched from several starting structures in PBEsol, relaxed in VASP, given its energies by single points in our DFT code, corrected for its size, and set against HSE06's band edges", "program": "VASP 6.6.1 for the supercells' structures, with our DFT code for their energies, our DFT code for the band edges and the permittivity, and pydefect 0.10.1 for the correction", "known_error": "Levels of a 4f shell weren't checked against measurement, but in r²SCAN Eu's lay 1.1 and 2.9 eV nearer the valence band, in two crystals, than an empirical model of spectra puts them; formation energies were 0.5 eV off for Schottky and Frenkel pairs, nearly all in halides, and a like calculation of neutral oxygen vacancies was 0.8 eV off. All those tests but the oxygen vacancies' had VASP's energies for the supercells, and not our DFT code's. The cells weren't relaxed again in our DFT code, which would usually change the energies only slightly. A capture's relaxation and emission peak are more sensitive to that."}, "notes": ["Where Ce has a partly filled d or f shell, its levels are less sure, since r²SCAN misplaces such a shell. Spin–orbit coupling is left out, though it is strong in the f shell of Ce.", "The remaining notes are on the crystal's structure and ground state.", "In our tests on thirteen oxides of pentavalent V, the gap in r²SCAN was from 13% narrower than the measured one to 30% wider, and more often wider."], "caution": "Some of these results are doubtful; see the notes after them.", "structure": {"cell": {"a": 9.897, "b": 3.555, "c": 9.849}, "sites": [["V", "4c", 0.0703, 0.25, 0.1064], ["V", "4c", 0.374, 0.25, 0.0168], ["O", "4c", 0.0711, 0.25, 0.5372], ["O", "4c", 0.2441, 0.25, 0.1437], ["O", "4c", 0.2882, 0.25, 0.8826], ["O", "4c", 0.4359, 0.25, 0.544], ["O", "4c", 0.4955, 0.25, 0.2523]], "relaxed_in": "r²SCAN+rVV10", "starting_structure": "a calculated one from the Materials Project"}, "values": {"host_band_gap_eV": 3.56, "stable_charges": [1, 0, -1], "transition_levels": [{"charges": "+1/0", "above_valence_band_eV": 1.7, "below_conduction_band_eV": 1.86}, {"charges": "0/-1", "above_valence_band_eV": 1.83, "below_conduction_band_eV": 1.73}], "formation_energy_with_fermi_level_at_valence_band_top_eV": {"+1": null, "0": 3.51, "-1": 5.34}, "formation_energy_with_fermi_level_in_mid_gap_eV": null, "growth_for_these_energies": {"chemical_potentials_from_elements_at_0_K_eV": {"Ce": -9.91, "V": -6.62}, "in_equilibrium_with": ["solid V₃O₇ from the Materials Project", "solid CeV₄O₁₂ (structure by analogy)"]}, "unpaired_electrons": {"+1": null, "0": 1, "-1": 0}, "capture_of_a_carrier": {"charge_before": -1, "captures": "hole", "zero_phonon_line_eV": 1.83, "relaxation_energy_eV": 0.87, "mean_phonon_energy_meV": 45, "huang_rhys_factor": null, "classical_barrier_to_nonradiative_capture_eV": 0.27, "emission_peak_if_radiative_eV": 0.96, "emission_width_at_300_K_eV": 0.56}}, "ground_state": {"method": "r²SCAN+rVV10", "program": "our DFT code", "energy_above_hull_meV_per_atom": 26, "magnetic_order": "none"}, "notes_on_the_results": {"notes": ["Charges from +1 to −1 were calculated, in a supercell of 84 atoms whose images lie 9.8 Å apart. There, at one mean-value k-point, away from Γ, VASP relaxed nine defect structures with PBEsol, and then, with r²SCAN+rVV10, the best at each charge that the defect held. A relaxation stops, often at its first step in the second functional, once it is predicted to gain under 4 meV more in the first or 8 meV in the second, and that gain is counted. One that runs out of steps may have up to 50 meV left. The size correction (after Kumagai and Oba) uses a static permittivity of 7 to 21 by axis. Of two sites it is on the one that is lowest at a charge of −1, by 0.04 eV in PBEsol. Its other charges were started only there, and on another site its levels may differ.", "Aligned by the mean electrostatic potential, HSE06's valence-band top lies 0.63 eV below r²SCAN+rVV10's, and its conduction-band bottom 0.64 eV above r²SCAN+rVV10's, whose gap is 2.30 eV with the supercell's settings. Unless it is said below, a deep level stays put while those edges move, so its depth changes by that edge's shift.", "The formation energies and levels are from single points in our DFT code with r²SCAN+rVV10, at the same k-point, on the structures that VASP relaxed: the perfect cell's and the defect's at charges of +1, 0 and −1. The elements' energies are our DFT code's too, as the chemical potentials are. The structures, the spins, the orbitals that decide which states count and the relaxation that follows a capture are VASP's. So are r²SCAN's own gap and band edges above, and the energy by which the perfect crystal traps a carrier, which therefore compares only roughly with the energies here.", "At a charge of −1, it has 4 O at 1.87 to 2.26 Å, where V had 4 O at 1.58 to 1.88 Å, and lies 0.5 Å off the site. At a charge of 0, with one unpaired electron and 70% of the atoms' spin on one O and one Ce, it has 4 O at 1.92 to 2.27 Å, where V had 4 O at 1.58 to 1.88 Å, and lies 0.8 Å off the site, and one O atom has moved 0.9 Å away from the defect's site. At a charge of +1, it has 5 O at 2.01 to 2.41 Å, where V had 4 O at 1.58 to 1.88 Å, and lies 0.7 Å off the site, and one O atom has moved 1.3 Å away from the defect's site.", "By these energies the crystal can't form from O₂ at 1000 K and 1 bar (−1.10 eV for O), so the growth that needs the least of that gas is taken, whether or not it is the best.", "At a charge of −1 the defect can capture a hole from the valence-band top, which frees 1.83 eV. The atoms then move, by 7.1 amu^½ Å in mass-weighted distance, and give 0.87 eV to phonons, so the emission peaks at 0.96 eV. Of that relaxation, 0.21 eV is the correction for the cell's size, mostly for the ions' polarisation beyond it. The motion and its forces are only those within the cell. By the forces that set off that motion, the phonons' mean energy is 45 meV, and so the Huang–Rhys factor is 19. That makes the band 0.47 eV wide at half its height in the cold, and 0.56 eV at 300 K. The two states' parabolas cross 0.27 eV up, which is the classical barrier to capture without light. Any error in HSE06's gap passes into these energies. Stiff modes rule the phonons' mean energy, and far softer ones the atoms' motion, so that Huang–Rhys factor can't be trusted. This isn't the light of a transition within Ce's own d or f shells, which wasn't calculated. The hole is taken from its band's edge, though by this method it first traps itself in this crystal, by 0.51 eV, which would lower the zero-phonon line by as much. In our tests in GaN, this method's emission peaks were 0.15 to 0.9 eV too low.", "The charge 0 is stable by only 0.06 eV, which is within this method's error, so it may not be stable at all. This Ce has no valence electron left to give once the defect's charge is −1, so at +1 the further holes are on the host's atoms, some of which may have formed a new bond. Only the nearest neighbours are listed, so longer bonds may be left out. In such a compound of V, HSE06's gap may be too wide as well as too narrow, and the levels' depths err with it. The edges' error also passes into the formation energies of charged states, and of those with a shallow or localised carrier.", "With two or more holes, this defect may have a lower structure than the search found, since two O atoms can then bond, and not every pair was tried. So the values that this is likeliest to change aren't given, and the others are for the structures that were found.", "The remaining notes are on the crystal's structure and ground state.", "The crystal lies 26 meV per atom above another structure of this formula, one from our own calculations in space group P4/n."]}, "run_times": {"this_property": ["Our DFT code, r²SCAN single point (28 atoms, 32 k-points): 16 s on 4 vCPUs (AMD EPYC).", "Our DFT code, r²SCAN single point (28 atoms, 108 k-points): 9 s on 16 vCPUs (AMD EPYC).", "Our DFT code, r²SCAN single point with band energies, 3 runs (28 atoms, 32 k-points): from 8 s (bands at 30 k-points) to 13 s (bands at 67 k-points) on 16 vCPUs (AMD EPYC), summing to 29 s.", "Our DFT code, r²SCAN single point with band energies (28 atoms, 72 k-points, bands at 4 k-points): 19 s on 4 vCPUs (AMD EPYC).", "Our DFT code, HSE06 single point with band energies (28 atoms, 32 k-points, bands at 2 k-points): 3.0 min on 16 vCPUs (AMD EPYC).", "Our DFT code, r²SCAN DFPT Γ-point phonons, permittivity and Born charges with their ground state (28 atoms, 40 k-points, further k-points of its own for the field's response): 83 s on 16 vCPUs (AMD EPYC).", "pydefect, finite-size charge corrections, 9 runs: 2 to 3 s each on 4 vCPUs, summing to 21 s.", "Our DFT code, r²SCAN+rVV10 single point, 4 runs (84 atoms, 1 k-point): from 4.2 min (spin-polarised) to 7.5 min (charged cell) on 4 vCPUs (Intel Xeon), summing to 23 min.", "Our DFT code, r²SCAN+rVV10 single point with band energies (28 atoms, 72 k-points, bands at 4 k-points): 81 s on 4 vCPUs (Intel Xeon).", "Its runs, timed or not, include those on the perfect crystal, and any on an element, but not those behind its hull of competing phases."]}}